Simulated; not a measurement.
{"formula": "SrNi2Sb2", "space_group": "I4/mmm", "property": "phonon spectrum", "method": {"name": "harmonic phonons by finite displacements in r²SCAN", "program": "Our DFT code for the forces and phonopy 4.13 for the interpolation, with our own scripts for the force constants and sums", "known_error": "In our tests of r²SCAN, 11 of 136 crystals with a measured structure had an imaginary mode, and in 7 crystals whose lowest mode was at 20i to 73i cm⁻¹, VASP's lay within 9 cm⁻¹ of it."}, "notes": ["The force constants are from frozen waves at 10 distinct wavevectors, on a superlattice that is at least 12 Å across.", "The electrons are smeared by 0.15 eV, which weakens any anomaly that comes from the Fermi surface.", "The zone's boundary is listed only where a wave doubles the cell.", "In a metal an imaginary mode can depend on the functional: in our test on a compound without moments, one of about 70i cm⁻¹ in r²SCAN was a real 75 in PBEsol.", "The k-points can move a metal's low modes far: in our tests a denser mesh raised one by half in one metal, and made a large imaginary one real in another.", "The dispersion's lines are in the reciprocal axes of the conventional cell, and run from Γ up to the wave that doubles the primitive cell. A point with * is interpolated, which is least sure for the lowest branches, and can make a real mode imaginary.", "A negative frequency is an imaginary one.", "Wavevectors q are in the reciprocal axes of the conventional cell.", "The values leave out spin–orbit coupling."], "caution": "Some of these results are doubtful; see the notes after them.", "values": {"has_imaginary_modes": true, "most_imaginary_frequency_cm-1": -52, "most_imaginary_at": "q = (0, 0, 1/2)", "highest_frequency_cm-1": 212, "optical_frequencies_at_gamma_cm-1": [-49, -49, 111, 117, 117, 140, 156, 182, 208, 208, 212, 212], "frequencies_at_zone_boundary_cm-1": {"q = (0, 0, 1)": [-48, -48, 55, 55, 95, 98, 106, 106, 130, 146, 195, 209, 209, 211, 211], "q = (1/2, 1/2, 0)": [22, 72, 84, 88, 99, 107, 116, 163, 164, 169, 171, 180, 184, 187, 188], "q = (1/2, 0, 1/2)": [24, 30, 62, 80, 95, 110, 119, 121, 137, 180, 181, 186, 190, 211, 211]}, "dispersion_cm-1": {"(ζ, 0, 0)": {"ζ = 0": [-49, -49, 0, 0, 0, 111, 117, 117, 140, 156, 182, 208, 208, 212, 212], "ζ = 1/12*": [-50, -43, 13, 19, 28, 110, 116, 117, 140, 156, 182, 208, 208, 211, 212], "ζ = 1/4*": [-46, 32, 33, 67, 74, 103, 109, 114, 142, 160, 180, 202, 204, 209, 211], "ζ = 1/2": [26, 29, 65, 79, 92, 110, 118, 123, 136, 179, 181, 187, 190, 211, 211], "ζ = 3/4*": [-39, 52, 62, 65, 82, 102, 108, 123, 134, 152, 190, 202, 203, 210, 211], "ζ = 1": [-48, -48, 55, 55, 95, 98, 106, 106, 130, 146, 195, 209, 209, 211, 211]}, "(ζ, ζ, 0)": {"ζ = 0": [-49, -49, 0, 0, 0, 111, 117, 117, 140, 156, 182, 208, 208, 212, 212], "ζ = 1/8*": [-48, 16, 33, 36, 52, 107, 111, 117, 142, 156, 181, 206, 207, 209, 210], "ζ = 1/4": [-34, 58, 62, 76, 88, 100, 114, 116, 150, 152, 176, 200, 202, 203, 205], "ζ = 3/8*": [13, 69, 77, 80, 98, 116, 118, 134, 155, 162, 175, 188, 194, 194, 194], "ζ = 1/2": [22, 72, 84, 88, 99, 107, 116, 163, 164, 169, 171, 180, 184, 187, 188]}, "(0, 0, ζ)": {"ζ = 0": [-49, -49, 0, 0, 0, 111, 117, 117, 140, 156, 182, 208, 208, 212, 212], "ζ = 1/4*": [-51, -51, 22, 22, 30, 110, 116, 116, 141, 153, 185, 208, 208, 212, 212], "ζ = 5/12*": [-52, -52, 34, 34, 48, 108, 114, 114, 143, 148, 188, 208, 208, 212, 212], "ζ = 1/2": [-52, -52, 39, 39, 57, 107, 112, 112, 143, 145, 189, 208, 208, 212, 212], "ζ = 3/4*": [-50, -50, 51, 51, 80, 103, 108, 108, 135, 145, 194, 208, 208, 211, 211], "ζ = 1": [-48, -48, 55, 55, 95, 98, 106, 106, 130, 146, 195, 209, 209, 211, 211]}}, "density_of_states": {"bin_width_cm-1": 20, "percent_of_modes": [1, 5, 7, 8, 11, 14, 7, 8, 6, 16, 15], "percent_imaginary": 3.7}, "mean_frequency_cm-1": null, "zero_point_energy_meV_per_atom": null, "vibrational_entropy_J_per_K_mol_atoms": null, "isochoric_heat_capacity_J_per_K_mol_atoms": null}, "structure": {"cell": {"a": 4.433, "c": 10.82}, "sites": [["Sr", "2a", 0, 0, 0], ["Ni", "4d", 0, 0.5, 0.25], ["Sb", "4e", 0, 0, 0.359]], "relaxed_in": "r²SCAN", "starting_structure": "a calculated one from the Materials Project"}, "ground_state": {"method": "r²SCAN", "program": "our DFT code", "energy_above_hull_meV_per_atom": 12, "magnetic_order": "none"}, "notes_on_the_results": {"notes": ["The imaginary modes weren't calculated again with more k-points, although too few can make one where the bands are steep.", "There are imaginary modes at 4 of the 10 wavevectors that were calculated. The lowest calculated mode is 52i cm⁻¹ at q = (0, 0, 1/2). It has 51% of its kinetic energy on Sb and 46% on Ni, and moves the atoms mostly perpendicular to c. Ni moves furthest. So the crystal, as calculated, would distort at 0 K, unless zero-point motion prevents it. Heat can make such a structure stable, which harmonic phonons can't show.", "The sums over the modes don't count as values, since they need every mode to be real. With every imaginary mode, which is 3.7% of all, taken as a real one of the same size, the sums over the zone give a mean frequency of 129 cm⁻¹, a zero-point energy of 24.0 meV per atom, and at 298 K an entropy of 40.9 and a heat capacity of 24.0 J/(K·mol of atoms).", "The remaining notes are on the crystal's structure and ground state.", "The crystal lies 12 meV per atom above another structure of this formula, one from our own calculations in space group C2/m."]}, "run_times": {"this_property": ["Our DFT code, r²SCAN single point (5 atoms, 1,024 k-points): 12 s on 4 vCPUs (AMD EPYC).", "Our DFT code, r²SCAN single point, 35 runs: from 17 s (5 atoms, 1,024 k-points) to 2.0 min (20 atoms, 256 k-points) on 16 vCPUs, summing to 36 min.", "phonopy, phonon spectrum and thermal properties from given force constants (5 atoms): 2 s on 4 vCPUs (AMD EPYC).", "phonopy, phonon density of states from given force constants (5 atoms): 2 s on 4 vCPUs (AMD EPYC).", "phonopy, phonon dispersion from given force constants (5 atoms): 3 s on 4 vCPUs (AMD EPYC).", "Together these used 9.7 vCPU-hours."]}}